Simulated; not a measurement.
{"formula": "SrPb2Br6", "space_group": "C2/m", "property": "refractive index and optical absorption", "method": {"name": "r²SCAN with spin–orbit coupling, by independent particles, with the shift that would give HSE06's gap without the coupling, and without excitons, local fields or phonons", "program": "dft", "known_error": "In our tests it missed 15 measured gaps of compounds of Tl, Pb or Bi by 0.4 eV on average, mostly too low, and eight refractive indices were 4% too high."}, "notes": ["Each transition is smeared by 0.1 eV, which limits how well an onset is placed.", "If this is a halide perovskite, its gap with the coupling is far too narrow: in our tests by 0.5 eV with germanium, and in static cubic cells by 1.1 to 2.1 with tin and 1.5 with lead.", "The remaining notes are on the crystal's structure and ground state.", "Without spin–orbit coupling, the gap in r²SCAN+rVV10 of a halide of Tl or Pb is typically about 10% too narrow.", "With spin–orbit coupling a gap in r²SCAN+rVV10 is usually too narrow, so it needn't be nearer the real one than the gap without."], "caution": "The crystal's structure or ground state is in some doubt; see the notes after the results.", "structure": {"cell": {"a": 17.854, "b": 4.531, "c": 7.722, "beta": 87.38}, "sites": [["Sr", "2a", 0, 0, 0], ["Pb", "4i", 0.3517, 0, 0.5938], ["Br", "4i", 0.1577, 0, 0.143], ["Br", "4i", 0.1878, 0, 0.656], ["Br", "4i", 0.52, 0, 0.7382]], "relaxed_in": "r²SCAN+rVV10", "starting_structure": "a calculated one from the Alexandria database"}, "values": {"refractive_index_at_long_wavelengths": 2.1, "electronic_permittivity": 4.4, "refractive_index_at_589_nm": 2.2, "refractive_index_at_589_nm_by_polarisation": {"at 45° from a": 2.17, "at 42° from c": 2.22, "along b": 2.23}, "birefringence_at_long_wavelengths": 0.049, "birefringence_at_589_nm": 0.061, "abbe_number": 13, "onset_of_direct_absorption_at_1_per_μm_eV": 3.43, "onset_above_band_gap_eV": 0.14, "onset_of_direct_absorption_at_10_per_μm_eV": 3.72, "direct_absorption_at_589_nm_per_μm": 0, "efficiency_of_an_ideal_solar_cell_0.5_μm_thick_by_direct_absorption_percent": 1.4}, "ground_state": {"method": "r²SCAN+rVV10", "program": "dft", "energy_above_hull_meV_per_atom": 30, "magnetic_order": "none"}, "notes_on_the_results": {"notes": ["Every transition is moved up by 0.45 eV, which without the coupling would make the least direct gap 4.04 eV, as in HSE06. The coupling narrows r²SCAN's least direct gap by 0.61 eV, to 2.99 eV, which the shift makes 3.43 eV. It narrows r²SCAN's band gap by 0.63 eV, and the same change turns the 3.93 eV in HSE06 into 3.30 eV.", "All polarisations reach 1 per μm together, at 3.43 eV.", "Up to 10 eV, the mean ε₂, smoothed by 0.1 eV, has peaks of 5.9 at 4.6 eV and 6.3 at 6.3 eV.", "Without the coupling, by the same functional and shift, absorption would reach 1 per μm at 4.12 eV, which is 0.19 eV above its band gap of 3.93 eV; the spread between polarisations would be 0.47 eV; the index at 589 nm would be 2.13; the Abbe number would be 18.0; a film's efficiency would be 0.0%.", "The remaining notes are on the crystal's structure and ground state.", "The crystal's relaxation moved far from the starting structure.", "The crystal's strongest bonds, judged by their lengths, formed layers before its relaxation, and now form a three-dimensional network."]}, "run_times": {"this_property": ["r²SCAN single point, 2 runs (9 atoms): 5 s (36 k-points) and 13 s (150 k-points) on 4 vCPUs (Intel Xeon).", "r²SCAN single point with band energies (9 atoms, 36 k-points, bands at 79 k-points): 7 s on 16 vCPUs (Intel Xeon).", "r²SCAN single point with band energies (9 atoms, 36 k-points, bands at 41 k-points): 8 s on 4 vCPUs (AMD EPYC).", "HSE06 single point with band energies (9 atoms, 25 k-points, bands at 6 k-points): 18 s on 16 vCPUs (Intel Xeon).", "r²SCAN+SOC single point with band energies (9 atoms, 36 k-points, with a search for the band edges over many further k-points): 5 s on 16 vCPUs (AMD EPYC).", "r²SCAN+SOC single point with independent-particle optics (9 atoms, 48 k-points, 1,296-point k-mesh for the optics, 198 bands): 9.5 min on 16 vCPUs (Intel Xeon).", "r²SCAN single point with independent-particle optics (9 atoms, 48 k-points, 1,296-point k-mesh for the optics, 99 bands): 68 s on 16 vCPUs (Intel Xeon).", "r²SCAN single point with independent-particle optics (9 atoms, 60 k-points, 30-point k-mesh for the optics, 99 bands, k·p interpolation between the k-points): 83 s on 4 vCPUs (Intel Xeon).", "Together these used 3.1 vCPU-hours."]}}